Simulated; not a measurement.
{"formula": "PtS2", "space_group": "R-3m", "property": "point defect", "of": {"defect": "Se on S's site"}, "method": {"name": "r²SCAN+rVV10 supercell at one k-point, searched from several starting structures in PBEsol, corrected for its size, and set against HSE06's band edges", "program": "VASP 6.6.1, with our DFT code for the band edges and the permittivity, and pydefect 0.10.1 for the correction"}, "notes": ["Charges from +2 to −2 were calculated, in a supercell of 48 atoms whose images lie 9.8 Å apart. There, at one mean-value k-point, away from Γ, VASP relaxed 14 defect structures with PBEsol, and then, with r²SCAN+rVV10, the best at each charge that the defect held. A relaxation stops, often at its first step in the second functional, once it is predicted to gain under 4 meV more in the first or 8 meV in the second, and that gain is counted. One that runs out of steps may have up to 50 meV left. The size correction (after Kumagai and Oba) uses a static permittivity of 6.2 to 15.1 by axis.", "The remaining notes are on the crystal's structure and ground state.", "The gap in r²SCAN+rVV10 is typically 20 to 30% too narrow, by our tests."], "caution": "Some of these results are doubtful; see the notes after them.", "structure": {"cell": {"a": 3.529, "c": 16.569}, "sites": [["Pt", "3a", 0, 0, 0], ["S", "6c", 0, 0, 0.2583]], "relaxed_in": "r²SCAN+rVV10", "starting_structure": "a calculated one from the Open Quantum Materials Database"}, "values": {"host_band_gap_eV": 1.76, "stable_charges": [0], "transition_levels": [], "formation_energy_with_fermi_level_at_valence_band_top_eV": {"+1": 0.19, "0": 0.07}, "formation_energy_with_fermi_level_in_mid_gap_eV": 0.07, "growth_for_these_energies": {"favours_the_defect": "most", "chemical_potentials_from_elements_at_0_K_eV": {"Se": -0.01, "S": 0.0}, "in_equilibrium_with": ["solid PtSe₂ from the Materials Project"]}}, "ground_state": {"method": "r²SCAN+rVV10", "program": "our DFT code", "energy_above_hull_meV_per_atom": 9, "magnetic_order": "none"}, "notes_on_the_results": {"notes": ["Aligned by the mean electrostatic potential, HSE06's valence-band top lies 0.34 eV below r²SCAN+rVV10's, and its conduction-band bottom 0.27 eV above r²SCAN+rVV10's, whose gap is 1.14 eV with the supercell's settings. These values leave out spin–orbit coupling, which widens the ground state's gap by 0.02 eV. Unless it is said below, a deep level stays put while those edges move, so its depth changes by that edge's shift.", "The defect is neutral at every Fermi level, with no level in the gap. No positive state was found to be stable in the gap (though the crossing (+1/0) lies only 0.12 eV inside the valence band).", "At a charge of 0, it has 3 Pt at 2.49 Å, where S had 3 Pt at 2.39 Å.", "At a charge of +1, where it isn't stable, the last carriers may be the band's own, which only so small a cell holds near the defect. An electron that might trap itself beside it wasn't sought. Only the nearest neighbours are listed, so longer bonds may be left out.", "The remaining notes are on the crystal's structure and ground state.", "The crystal lies 9 meV per atom above another structure of this formula, a measured one (COD 1541044) in space group P-3m1."], "on_the_method": {"known_error": "This sort of defect wasn't checked systematically, but donors' levels deeper than 0.1 eV were 0.4 eV from measured ones on average, and anion vacancies' 0.6 eV; formation energies were 0.5 eV off for Schottky and Frenkel pairs, nearly all in halides, and a like calculation of neutral oxygen vacancies was 0.8 eV off."}}, "run_times": {"this_property": ["Our DFT code, r²SCAN single point, 2 runs (3 atoms): 4 s (196 k-points) and 9 s (784 k-points) on 4 vCPUs.", "Our DFT code, r²SCAN single point with band energies, 2 runs (3 atoms, 196 k-points): 4 s (bands at 31 k-points) and 5 s (bands at 100 k-points) on 4 vCPUs (Intel Xeon).", "Our DFT code, HSE06 single point with band energies, 2 runs (3 atoms, 256 k-points): 11 s (bands at 1 k-point) and 16 s (bands at 4 k-points) on 16 vCPUs.", "Our DFT code, r²SCAN single point with band energies (3 atoms, 320 k-points, bands at 4 k-points): 4 s on 4 vCPUs (AMD EPYC).", "Our DFT code, r²SCAN DFPT Γ-point phonons, permittivity and Born charges with their ground state (3 atoms, 392 k-points, further k-points of its own for the field's response): 26 s on 4 vCPUs (Intel Xeon).", "pydefect, finite-size charge corrections, 12 runs: 2 to 3 s each on 4 vCPUs (AMD EPYC), summing to 28 s.", "Its runs, timed or not, include those on the perfect crystal, and any on an element, but not those behind its hull of competing phases."]}}